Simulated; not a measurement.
{"film": "amorphous InGaZnO₄ (cooled at 3 K/ps)", "defect": "one added O", "series": "Added O atoms in amorphous InGaZnO₄ (cooled at 3 K/ps), from site to site", "method": "Plane-wave PAW DFT in our DFT code, at the one k-point (¼, ¼, ¼) and at the film's own fixed lattice. r²SCAN found the structures, with the middle of a smooth cutoff at 330 eV in the searches and then at 540 eV. HSE06, DD-PBE0 and HISS are single points at those structures, at 510 eV. DD-PBE0 has 1/ε∞ = 0.275 of exact exchange, by the film's calculated ε∞, and HISS is a double range-separated hybrid. An even number of electrons was relaxed without spin, and then tested for a lower magnetic state in r²SCAN, but in the hybrids only at a peroxide's saddles with a narrow gap. \"HSE06, relaxed\" is no single point, but has each structure converged again in HSE06. At each charge DFT relaxed starting structures about the site. Where a first round of those gave a form of the wanted sort, with an even number of electrons, a learned potential proposed more. The lowest form of that sort was taken, which needn't be the lowest in the cell. Where hops were searched, it then settled, step by step, into any lower minimum that it reaches with its charge kept, either over less than 0.2 eV or, if that minimum is no hop away, by a way no higher than its lowest hop. The film wasn't annealed about it. At −2 the added O is an oxide ion like the rest, and is taken to be the one that is left over when all O are matched to the perfect film's sites by the least movement. At 0 two O are bonded, as a peroxide. The first starts lay within about 3.5 Å of the chosen O, and were followed wherever they relaxed to. The charge −1, which has one hole within 4.2 Å of the added O, was searched from their forms. A single hole counts as trapped if two atoms have at least 0.45 of its spin in r²SCAN, by Hirshfeld's moments. r²SCAN tends to spread a hole, and to distort the film too little about it. It may find none where a hybrid would, and the hybrids' single points may bind one too weakly. That, or a missed form, would make the correlation energy U too low. So a hole was also relaxed in HSE06 directly, with the metals pushed back from one O near the defect, and the spin set there. It began from r²SCAN's lowest minimum, or from the form with no hole, and r²SCAN's starts may include its result. In \"HSE06, relaxed\", levels and comparisons between sites take the lower of the two forms, unless that hole went over 4.2 Å away. Where it's over 0.1 eV the lower, those comparisons leave out the other methods' values that involve this charge, as a film's means always do. They leave out those values in every method where HSE06's hole didn't stay at the defect, and r²SCAN's lies over 0.2 eV above one that spread or went elsewhere. A formation energy has the Fermi level at the same method's conduction edge, counts O from ½O₂ at rest, and has Kumagai and Oba's correction for a charge's images. A level (q/q′) is the Fermi level at which those charges' lowest forms tie. Unless they say otherwise, levels are counted from the same method's conduction edge in the perfect cell, with its atoms at rest, so a positive one is in the band. The valence edge is that cell's highest filled level, and a level under it means that the holes would rather be in the band. Two charges' forms may lie at different places, and what is calculated from both then includes the energy of that move. The edges are from a 2×2×2 mesh through Γ. Electrons that spread over more than a quarter of the atoms are the band's, and give no value. Atoms' charges and spins, lengths and harmonic wavenumbers are r²SCAN's, the last with all but the defect's own atoms held. A free energy adds the ideal gases, those atoms' modes and an O₂'s spin states, less the chosen O's three modes for each O of the film that those atoms include or replace, and no other change in the film's vibrations or edges. To see whether the glass itself had relaxed, each of r²SCAN's forms was undone and relaxed, which can miss a gain. A form one hop away wasn't, and may include one. It's the end of a hop that was recorded, and others may end lower. In, Ga and Zn count as bonded to O, F or N within 2.65, 2.35 and 2.5 Å, and to Cl within 0.35 more. Two anions are bonded within 2.1 Å, or 2.3 with Cl. A metal's count of O leaves out an added O₂. Its bond to O is broken or made if it passes that length by 0.15 Å on both sides. Coordinates are in Å from the middle of the defect's anions, or from the O that has most of a lone hole, as are a form's distances to the chosen site and to other forms. The film's change leaves out any atom that is added or taken out, with its bonds.", "film's_making": "The film is modelled by 8 cubic, periodic and stoichiometric cells of 168 atoms, with no surface and no hydrogen of their own. A learned potential cooled each from a melt, at 3 K/ps from 1,900 to 700 K, at no pressure. r²SCAN relaxed the cells to zero pressure, though a cube keeps a shear stress of about 1 GPa, and aged them: it put a vacancy (neutral, and +2) or a proton at each O, or a hydride beside each metal atom, relaxed, undid that and relaxed again, and kept any form that was over 0.04 eV lower with no O–O or metal–metal bond. A wider search can still find lower ones. A sputtered or ALD film isn't made so, and its structure may differ.", "known_errors": "At 30 sites of ten such defects in three compositions, r²SCAN's search was repeated with up to twice the starts and other random shakes. Of their 55 forms, 51 kept their energy within 0.05 eV. The other four differed by 0.3 to 0.5 eV (20 to 35% of r²SCAN's mean gap), two each way, so a search can miss a lower form. In cells four times as large, relaxed again in r²SCAN at the lower cutoff and with no new search, 55 formation energies moved by 0.13 eV, and 39 levels by 0.12 (root mean squares; both about 9% of that gap). Those of charged added O, of two holes and of two trapped electrons moved by up to 0.5. At the same structures, 16 r²SCAN levels differed in VASP by 0.04 eV, and 47 formation energies by 0.08 (root mean squares; 3 and 6% of that gap). From each method's conduction edge, 27 two-electron levels of added O, and of N, F or Cl in an O's place, lay on average 0.60 eV higher in r²SCAN than in the RPA with G₀W₀'s edge, and 0.42 higher in HSE06 (20 and 14% of G₀W₀'s gap). DD-PBE0's and HISS's differed from the RPA's by 2 and 4% of it (root mean squares).", "lab_check": "No energy or level of this defect in an amorphous film was compared with a measurement, so those and their trends with composition are unchecked. We found no sound measured energy of a peroxide of In, Ga or Zn. In crystals, the enthalpies of making Li₂O₂, SrO₂ and BaO₂ from their metals' oxides and O₂ were compared with measured ones, at 298 K and with r²SCAN's harmonic modes. HSE06's were too high by 0.29 eV for each added O (a root mean square; 49% of their size), which misses our bar of 0.2 eV, DD-PBE0's by 49%, HISS's by 41% and r²SCAN's by 27%. HSE06's changes between metals were off by 17% of the measured changes, within our bar of 50%. HSE06's gap of amorphous InGaZnO₄ is 21% under measured ones, and DD-PBE0's and HISS's are 8 to 9% over.", "cell": {"atoms": "In24 Ga24 Zn24 O96", "side_Å": 12.88, "film's_density_g/cm³": 5.88}, "site": "cell 5, site 91, an O that was chosen at random, apart from its cell's others", "cell's_gap_eV": {"r²SCAN": 1.35, "HSE06": 2.49, "DD-PBE0": 3.43, "HISS": 3.4, "HSE06, relaxed": 2.57}, "calculated_static_permittivity_in_the_correction": 12.8, "charges": [{"charge": "0", "starting_structures": "48", "it_is": "a peroxide ion", "bonds": ["O–O at 1.486 Å"], "its_anions": [{"atom": "O", "its_metals_(and_how_many_O_each_has)": "Zn at 2.08 Å (4 O), Ga at 2.20 Å (5 O), Zn at 2.21 Å (6 O)", "Bader_charge_e": -0.69}, {"atom": "O", "its_metals_(and_how_many_O_each_has)": "Ga at 1.93 Å (4 O), In at 2.20 Å (5 O)", "Bader_charge_e": -0.74}], "from_the_chosen_site_Å": 0.35, "film's_change": {"furthest_move": "O by 0.54 Å", "move_over_0.5_Å": "1 O", "bonds_broken": "1 Zn–O"}, "atoms_within_3.5_Å_xyz": "O 0.64 -0.17 0.33; O -0.64 0.17 -0.33; Zn 0.48 1.13 1.94; Ga -2.09 -0.87 0.40; In -0.38 2.30 -0.80; Ga 1.77 -1.26 -1.21; Zn 0.62 -1.69 1.94; O -1.22 -2.41 0.78; O 0.21 -1.88 -2.11; O -0.81 2.49 1.27; O 2.11 0.40 -2.04; O -0.31 -0.19 3.09; O 1.52 -2.75 0.02; O 1.89 2.75 -0.71; O -2.55 2.06 -0.96; O -3.00 0.05 1.71", "its_own_atoms'_wavenumbers_cm⁻¹": [865, 533, 388, 320, 310, 234], "formation_energy_eV": {"r²SCAN": 0.55, "HSE06": 0.74, "DD-PBE0": 0.73, "HISS": 0.64, "HSE06, relaxed": 0.74}, "to_add_for_a_free_energy_eV": {"against": "0.2 bar of O₂"}}, {"charge": "−1", "starting_structures": "17, of which 12 spread the hole over many atoms", "its_anions": [{"atom": "O", "its_metals_(and_how_many_O_each_has)": "Ga at 1.93 Å (4 O), In at 2.24 Å (6 O)", "Bader_charge_e": -0.87, "spin": 0.7}], "atoms_with_at_least_0.1_of_the_hole's_spin": [{"atom": "O", "its_metals_(and_how_many_O_each_has)": "Ga at 1.93 Å (4 O), In at 2.24 Å (6 O)", "Bader_charge_e": -0.87, "spin": 0.7, "is_the_defect's_own_atom": true}, {"atom": "O", "its_metals_(and_how_many_O_each_has)": "Ga at 1.83 Å (4 O), Ga at 1.84 Å (4 O), Zn at 2.02 Å (5 O)", "Bader_charge_e": -1.21, "spin": 0.2, "from_the_first_Å": 2.4, "is_the_defect's_own_atom": false}], "from_the_chosen_site_Å": 4.86, "film's_change": {"furthest_move": "Ga by 0.64 Å", "move_over_0.5_Å": "1 Ga", "bonds_broken": "1 Ga–O"}, "atoms_within_3.5_Å_xyz": "O 0.00 0.00 0.00; Ga 0.53 -0.01 1.86; In -0.17 2.22 -0.16; O 2.08 -0.95 -0.74; Ga 0.82 -1.60 -1.91; O 0.82 1.83 1.94; O -1.15 -0.26 2.58; O -2.10 1.88 0.69; O 1.91 2.02 -0.84; O -0.61 -2.55 -1.42; Ga -2.58 0.33 1.51; O 1.71 -1.34 2.16; O -2.86 -1.07 0.32; Zn -2.22 -1.52 -1.57; O 0.93 -0.14 -3.06; O -0.85 2.33 -2.21; Ga 2.63 -1.96 0.69; Zn 2.80 0.54 -1.90", "formation_energy_eV": {"r²SCAN": -0.19, "HSE06": 0.01, "DD-PBE0": -0.4, "HISS": -0.45, "HSE06, relaxed": -0.04}, "of_which_the_images'_correction_in_r²SCAN_eV": 0.11, "the_hole_as_it_relaxed_in_HSE06_directly,_with_that_method's_lengths_and_spins": {"its_anions": [{"atom": "O", "its_metals_(and_how_many_O_each_has)": "Ga at 1.96 Å (4 O), In at 2.23 Å (6 O)", "spin": 0.81}], "atoms_with_at_least_0.1_of_the_hole's_spin": [{"atom": "O", "its_metals_(and_how_many_O_each_has)": "Ga at 1.96 Å (4 O), In at 2.23 Å (6 O)", "spin": 0.81, "is_the_defect's_own_atom": true}, {"atom": "O", "its_metals_(and_how_many_O_each_has)": "Ga at 1.82 Å (4 O), Ga at 1.82 Å (4 O), Zn at 1.98 Å (5 O)", "spin": 0.11, "from_the_first_Å": 2.46, "is_the_defect's_own_atom": false}], "from_the_chosen_site_Å": 4.91, "from_the_other_charges'_forms_Å": {"0": 5.0, "−2": 0.3}, "film's_change": {"furthest_move": "Ga by 0.55 Å", "move_over_0.5_Å": "1 Ga", "bonds_broken": "1 Ga–O"}, "formation_energy_eV": {"HSE06, relaxed": -0.04}}}, {"charge": "−2", "starting_structures": "39", "it_is": "an oxide ion", "its_anions": [{"atom": "O", "its_metals_(and_how_many_O_each_has)": "Ga at 1.87 Å (4 O), Zn at 2.00 Å (4 O), In at 2.14 Å (6 O)", "Bader_charge_e": -1.31}], "from_the_chosen_site_Å": 4.86, "film's_change": {"furthest_move": "O by 1.14 Å", "move_over_0.5_Å": "3 O, 1 Zn and 1 Ga", "bonds_broken": "1 Ga–O and 4 Zn–O", "bonds_made": "2 In–O"}, "atoms_within_3.5_Å_xyz": "O 0.00 0.00 0.00; Ga 0.69 -0.15 1.73; Zn -1.43 -0.96 -1.01; In 0.04 2.13 -0.06; O 1.04 1.69 1.98; Ga 1.19 -1.75 -1.86; O -1.93 1.89 0.82; O -0.87 -0.35 2.71; O -0.30 -2.57 -1.27; Ga -2.29 0.36 1.72; O -2.59 -1.12 0.60; O 2.55 -1.17 -0.81; O 2.18 1.90 -0.78; O -0.59 2.25 -2.13; O 1.92 -1.41 2.16; O 1.19 -0.28 -3.01", "its_own_atoms'_wavenumbers_cm⁻¹": [577, 473, 306], "formation_energy_eV": {"r²SCAN": -1.32, "HSE06": -1.38, "DD-PBE0": -2.18, "HISS": -2.24, "HSE06, relaxed": -1.44}, "of_which_the_images'_correction_in_r²SCAN_eV": 0.36, "to_add_for_a_free_energy_eV": {"against": "0.2 bar of O₂", "100 °C": 0.39}}], "between_the_charges'_forms_in_r²SCAN_Å": {"0 and −1": 4.9, "0 and −2": 5.0, "−1 and −2": 0.3}, "levels_from_the_conduction_edge_eV": {"(0/−2)": {"r²SCAN": -0.93, "HSE06": -1.06, "DD-PBE0": -1.45, "HISS": -1.44, "HSE06, relaxed": -1.09}, "(0/−1)": {"r²SCAN": -0.74, "HSE06": -0.73, "DD-PBE0": -1.13, "HISS": -1.09, "HSE06, relaxed": -0.77}, "(−1/−2)": {"r²SCAN": -1.13, "HSE06": -1.39, "DD-PBE0": -1.78, "HISS": -1.79, "HSE06, relaxed": -1.4}}, "those_levels_over_the_valence_edge_eV": {"(0/−2)": {"r²SCAN": 0.42, "HSE06": 1.43, "DD-PBE0": 1.98, "HISS": 1.95, "HSE06, relaxed": 1.48}, "(0/−1)": {"r²SCAN": 0.61, "HSE06": 1.75, "DD-PBE0": 2.3, "HISS": 2.31, "HSE06, relaxed": 1.8}, "(−1/−2)": {"r²SCAN": 0.22, "HSE06": 1.1, "DD-PBE0": 1.65, "HISS": 1.6, "HSE06, relaxed": 1.17}}, "correlation_energy_U,_the_second_electron's_level_less_the_first's_eV": {"r²SCAN": -0.39, "HSE06": -0.65, "DD-PBE0": -0.65, "HISS": -0.7, "HSE06, relaxed": -0.63}, "stablest_of_these_charges_at_the_conduction_edge,_before_any_hop": {"r²SCAN": "−2", "HSE06": "−2", "DD-PBE0": "−2", "HISS": "−2", "HSE06, relaxed": "−2"}, "those_methods_agree_on_it": true, "notes": ["At charge −2, this is the form into which it settled while its hops were searched, 0.62 eV under the first search's lowest in r²SCAN.", "At charge −2, the film doesn't go back once the defect is undone, but in r²SCAN stays 0.16 eV over where it began."], "note_on_the_runs": "A run of rough relaxations has up to four, with the time of all and the steps of the longest.", "run_times": ["rough r²SCAN relaxations of a search, in our DFT code, 47 runs (168 to 169 atoms): 80 to 1,422 s each on 4 vCPUs (AMD EPYC, Intel Xeon).", "relaxations with a learned potential, and not DFT, 2 runs (169 atoms): 7 s each on one shared H100.", "r²SCAN relaxation and single point, in our DFT code, 10 runs (168 to 169 atoms): 228 to 1,114 s each on 8 vCPUs (AMD EPYC, Intel Xeon).", "single points in HSE06, DD-PBE0, HISS, with the search for lower states, in our DFT code, 6 runs (169 atoms): 37 to 133 s each on one H100.", "HSE06 relaxation and single point, in our DFT code, 9 runs (169 atoms): 23 to 63 s each on one H100.", "r²SCAN force constants by finite differences, in our DFT code, 5 runs (168 to 169 atoms): 184 to 1,163 s each on 8 vCPUs (AMD EPYC, Intel Xeon).", "the molecule O₂ in each method, in our DFT code (2 atoms): 256 s on 8 vCPUs (AMD EPYC).", "rough r²SCAN relaxations of a search, in our DFT code (168 atoms): 42 s on 8 vCPUs (Intel Xeon).", "single points in HSE06, DD-PBE0, HISS, with the search for lower states, in our DFT code (168 atoms): 40 s on one H200.", "HSE06 relaxation and single point, in our DFT code (168 atoms): 27 s on one H200.", "single points in r²SCAN, HSE06, DD-PBE0, HISS, with the search for lower states, in our DFT code (168 atoms): 118 s on one H200.", "single points in HSE06, with the search for lower states, in our DFT code (168 atoms): 39 s on one H200."]}